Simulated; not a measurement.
{"formula": "BaTeO4", "space_group": "Pbcn", "property": "effective masses", "method": {"name": "r²SCAN without spin–orbit coupling or phonons, as the bare bands' conductivity masses, averaged over each edge's carriers at 300 K", "program": "The DFT code and BoltzTraP2 26.3.1", "known_error": "In our tests against HSE06 with spin–orbit coupling, r²SCAN's mean masses were 8% off for the electrons of 12 semiconductors and 13% off for the holes of nine, which were mostly too light."}, "notes": ["A carrier's mass is the harmonic mean over directions.", "The distance to the next band is the least at one k-point, among the states within 0.1 eV of the edge.", "The remaining notes are on the crystal's structure and ground state.", "The gap in r²SCAN is typically 20 to 30% too narrow, by our tests."], "values": {"electron_mass_mₑ": 0.61, "electron_masses_by_direction_mₑ": {"along c": 0.53, "along b": 0.61, "along a": 0.73}, "electron_density_of_states_mass_mₑ": 0.6, "effective_density_of_conduction_states_at_300_K_per_cm3": 1.2e+19, "conduction_bottom_at": "Γ", "distance_to_the_next_conduction_band_eV": 0.41, "hole_mass_mₑ": 2.2, "hole_masses_by_direction_mₑ": {"along a": 1.5, "along c": 2.6, "along b": 3.2}, "hole_density_of_states_mass_mₑ": 2.1, "effective_density_of_valence_states_at_300_K_per_cm3": 7.4e+19, "valence_top_at": "Γ", "distance_to_the_next_valence_band_eV": 0.0}, "structure": {"cell": {"a": 5.976, "b": 13.658, "c": 5.066}, "sites": [["Ba", "4c", 0, 0.1638, 0.25], ["Te", "4c", 0, 0.433, 0.25], ["O", "8d", 0.1745, 0.4595, 0.5727], ["O", "8d", 0.2069, 0.3397, 0.1444]], "relaxed_in": "r²SCAN", "starting_structure": "a calculated one from the Alexandria database"}, "ground_state": {"method": "r²SCAN", "program": "dft", "energy_above_hull_meV_per_atom": 0, "magnetic_order": "none"}, "run_times": {"this_property": ["r²SCAN single point with band energies, 6 runs (24 atoms, 24 k-points): from 9 s (bands at 21 k-points) to 31 s (bands at 320 k-points) on 16 vCPUs (AMD EPYC), summing to 1.9 min.", "BoltzTraP2, band interpolation and Boltzmann transport (24 atoms, 6 bands, 358 irreducible k-points): 8 s on 4 vCPUs (AMD EPYC).", "Together these used 30 vCPU-minutes."]}}